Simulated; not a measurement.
{"material": "amorphous Si₅₉N₄₁ at 2.867 g/cm³", "family": "covalent amorphous films", "design": {"base": "Si", "second": "N", "second_percent": 41, "third": null, "third_percent": 0, "fourth": null, "fourth_percent": 0, "packing": 104}, "nominal_atomic_percent": {"N": 41.0, "Si": 59.0}, "method": "One cell of this glass, which learned potentials quenched from the melt and DFT then relaxed. One cell's values scatter about the glass's. Springs hindered gas molecules from forming while it was hot, and where there is Si they also hinder any O from bonding to C or H. The density is an input. So fast a quench leaves far more dangling bonds than a real film has, and the composition may really crystallise or unmix. VASP then calculated the cells in r²SCAN+rVV10 at one k-point, without spin. A cell counts as relaxed if no force is over 0.15 eV/Å. A learned potential proposes how the ions follow a strain or a field, and directions in which it slides are pinned. That can leave one cell's modulus a fifth too high. The moduli are Voigt's averages, an upper bound. Neighbours are counted within 0.4 Å of the sum of their covalent radii but not across four-membered rings, and their means are over the atoms other than hydrogen. The mean bond length averages each kind of bond's median, and leaves out bonds to hydrogen. The formation energy is from the elements' crystals and molecules, whose runs had their own cutoff and k-meshes, with no correction. The electrons' responses are plain r²SCAN's. The spectrum is of independent electrons on a finer mesh, with the empty bands raised by HSE06's shift. The index is at 633 nm, from ε∞ in a finite field, with that spectrum's dispersion. A defect's absorption can pull a cell's index below √ε∞.", "check_against_measurements": {"summary": "Against measurements on deposited films, at their measured densities, this method's mean error, and its root-mean-square error in a change, were: Young's modulus 15% high and 31% (9 cases, and 4 with no value); index 31% high and 76% (10 cases, and 7 with no value); dielectric constant κ 4% low and 23% (13 cases, and 1 with no value). Over amorphous materials of all sorts, they were 1% high and 2% for 50 bond lengths, and 1% high and 13% for 53 coordination numbers. The index did no better than predicting no change. No formation energy or thermal conductivity was compared.", "properties": {"Young's modulus": {"bar": "missed, with an error in a change of 31%, against a bar of 22% and 143% for predicting no change", "least_change_taken_as_resolved": "37%"}, "dielectric constant κ": {"bar": "missed, with an error in a change of 23%, against a bar of 15% and 40% for predicting no change", "least_change_taken_as_resolved": "27%"}, "mean bond length": {"bar": "missed, with an error in a change of 2.7% among films, against a bar of 2% and 22% for predicting no change", "least_change_taken_as_resolved": "4%"}, "mean coordination number": {"bar": "missed, with an error in a change of 13% (15% among films), against a bar of 10% and 69% for predicting no change", "least_change_taken_as_resolved": "17%"}}, "failed": {"refractive index": "an error in a change of 76%, against a bar of 3.5% and 18% for predicting no change"}}, "atoms_in_the_cell": {"N": 42, "Si": 60}, "density_g_per_cm3": 2.867, "youngs_modulus_gpa": 193.09, "mean_coordination": 3.588, "mean_bond_length_angstrom": 1.932, "formation_energy_ev_per_atom": -0.61, "pressure_gpa": 0.758, "bulk_modulus_gpa": 130.615, "shear_modulus_gpa": 77.013, "hse06_gap_between_levels_at_gamma_ev": 1.006, "failures": ["It gave no response to a field. Its ε∞ was very uneven or far too large, as a level in the gap can make it, and is left out."], "structure_from_the_learned_potential": {"cubic_cell_side_angstrom": 10.961, "positions_angstrom": {"N": [[3.526, 5.81, 10.774], [10.28, 4.07, 8.374], [5.071, 5.073, 2.056], [6.823, 2.996, 2.233], [6.015, 9.885, 1.395], [6.43, 6.176, 10.634], [7.458, 6.832, 5.78], [8.977, 10.158, 8.324], [0.43, 7.525, 4.542], [2.844, 9.711, 10.894], [8.206, 9.112, 10.826], [4.02, 10.751, 8.64], [7.734, 4.904, 7.718], [5.475, 8.626, 9.83], [0.021, 9.738, 0.547], [7.021, 8.11, 3.312], [6.668, 0.179, 9.69], [0.62, 8.959, 7.057], [7.737, 7.567, 8.522], [9.898, 6.628, 6.795], [1.123, 4.445, 10.633], [9.345, 1.151, 10.214], [0.852, 4.868, 5.046], [9.644, 6.047, 10.896], [5.997, 9.369, 5.578], [8.212, 2.073, 8.059], [8.134, 3.844, 10.3], [7.801, 5.619, 1.802], [6.912, 4.772, 4.261], [3.202, 9.534, 6.249], [2.394, 6.762, 6.406], [4.564, 7.568, 1.546], [2.933, 6.328, 3.642], [1.154, 7.408, 10.426], [2.59, 4.055, 2.072], [9.629, 8.029, 2.208], [8.974, 9.028, 5.595], [4.216, 4.046, 4.572], [1.665, 8.182, 2.088], [0.03, 5.762, 2.476], [3.06, 8.08, 8.661], [4.238, 8.847, 3.542]], "Si": [[3.237, 7.724, 2.685], [2.745, 4.316, 0.342], [10.418, 4.928, 3.971], [5.498, 0.641, 8.436], [8.248, 0.614, 9.056], [5.922, 4.939, 7.687], [0.727, 10.722, 7.661], [9.159, 0.336, 2.388], [8.529, 2.344, 0.223], [0.124, 1.134, 9.729], [4.365, 9.669, 5.017], [4.974, 6.161, 0.694], [0.389, 0.481, 0.98], [2.52, 6.665, 9.586], [1.733, 6.347, 4.899], [10.934, 1.381, 6.088], [6.181, 7.119, 9.18], [8.659, 1.814, 6.358], [8.001, 5.441, 0.089], [8.278, 5.782, 4.607], [8.889, 8.662, 9.27], [6.572, 9.695, 10.719], [8.591, 3.704, 8.624], [3.71, 4.852, 3.126], [8.677, 10.396, 6.623], [5.753, 4.139, 5.388], [10.54, 7.059, 9.763], [5.153, 0.374, 1.858], [0.214, 7.471, 2.799], [8.29, 7.044, 2.721], [10.876, 0.406, 3.954], [9.877, 2.657, 3.778], [6.264, 2.081, 0.855], [2.739, 3.238, 7.632], [3.12, 0.351, 0.662], [1.455, 8.776, 0.461], [6.44, 10.839, 6.426], [2.329, 8.331, 7.089], [5.591, 8.599, 2.46], [4.852, 2.951, 8.581], [8.234, 6.512, 7.253], [1.476, 2.837, 2.604], [6.626, 4.621, 2.591], [10.469, 8.094, 5.964], [7.319, 8.378, 5.044], [2.012, 0.602, 2.817], [4.137, 0.808, 4.088], [10.319, 2.927, 1.54], [1.142, 3.141, 4.939], [10.762, 5.044, 0.861], [3.023, 0.103, 7.193], [9.383, 9.373, 1.145], [2.148, 5.501, 7.642], [6.557, 1.871, 5.261], [7.703, 1.94, 3.288], [3.375, 2.67, 5.344], [0.709, 3.373, 9.223], [10.843, 5.689, 7.944], [4.139, 2.524, 10.745], [3.874, 9.288, 9.524]]}}, "structure_relaxed_by_dft": {"cubic_cell_side_angstrom": 10.961, "positions_angstrom": {"N": [[3.525, 5.833, 10.771], [10.331, 4.087, 8.377], [5.101, 5.135, 2.073], [6.737, 2.978, 2.295], [6.02, 9.878, 1.409], [6.443, 6.197, 10.66], [7.454, 6.821, 5.796], [8.979, 10.11, 8.366], [0.421, 7.515, 4.536], [2.768, 9.762, 10.871], [8.16, 9.044, 10.847], [4.035, 10.776, 8.662], [7.782, 4.886, 7.728], [5.453, 8.637, 9.824], [10.839, 9.75, 0.549], [6.989, 8.075, 3.308], [6.693, 0.182, 9.728], [0.622, 8.975, 7.026], [7.737, 7.548, 8.535], [9.912, 6.649, 6.814], [1.16, 4.419, 10.613], [9.414, 1.098, 10.304], [0.863, 4.871, 5.038], [9.656, 6.027, 10.884], [5.999, 9.364, 5.556], [8.352, 2.024, 8.131], [8.148, 3.838, 10.303], [7.831, 5.574, 1.818], [6.959, 4.773, 4.274], [3.231, 9.547, 6.254], [2.396, 6.789, 6.406], [4.523, 7.603, 1.524], [2.921, 6.357, 3.628], [1.127, 7.455, 10.442], [2.655, 4.065, 2.059], [9.614, 7.936, 2.215], [8.968, 9.016, 5.585], [4.277, 4.08, 4.557], [1.62, 8.215, 2.076], [0.077, 5.73, 2.469], [3.044, 8.104, 8.665], [4.211, 8.866, 3.531]], "Si": [[3.199, 7.76, 2.661], [2.785, 4.318, 0.323], [10.432, 4.906, 3.961], [5.527, 0.631, 8.447], [8.299, 0.567, 9.118], [5.97, 4.92, 7.703], [0.758, 10.708, 7.582], [8.93, 0.154, 2.497], [8.525, 2.385, 0.27], [0.272, 1.13, 9.568], [4.369, 9.682, 5.007], [4.973, 6.192, 0.701], [10.603, 0.538, 0.72], [2.501, 6.706, 9.608], [1.732, 6.359, 4.896], [0.041, 1.355, 5.939], [6.178, 7.127, 9.196], [8.767, 1.747, 6.418], [8.01, 5.442, 0.103], [8.32, 5.779, 4.649], [8.88, 8.628, 9.297], [6.551, 9.682, 10.734], [8.65, 3.695, 8.636], [3.739, 4.894, 3.128], [8.657, 10.358, 6.651], [5.802, 4.158, 5.397], [10.542, 7.051, 9.765], [5.13, 0.359, 1.858], [0.213, 7.44, 2.797], [8.269, 6.996, 2.759], [10.868, 0.473, 3.761], [9.817, 2.682, 3.733], [6.23, 2.078, 0.905], [2.87, 3.336, 7.597], [3.118, 0.361, 0.682], [1.375, 8.86, 0.469], [6.44, 10.809, 6.445], [2.333, 8.363, 7.085], [5.567, 8.596, 2.464], [4.917, 2.933, 8.602], [8.245, 6.509, 7.26], [1.541, 2.846, 2.601], [6.632, 4.617, 2.613], [10.467, 8.096, 5.946], [7.317, 8.358, 5.038], [2.065, 0.602, 2.787], [4.082, 0.819, 4.097], [10.387, 2.917, 1.553], [1.204, 3.155, 4.901], [10.778, 5.018, 0.856], [3.035, 0.137, 7.189], [9.288, 9.27, 1.203], [2.183, 5.545, 7.643], [6.643, 1.892, 5.369], [7.662, 1.932, 3.331], [3.409, 2.725, 5.339], [0.78, 3.381, 9.172], [10.883, 5.705, 7.933], [4.139, 2.507, 10.754], [3.842, 9.319, 9.533]]}}, "run_times": ["melt and quenches on learned NEPs in LAMMPS, and an anneal on PET-MAD-S 1.6, 6 runs (98 to 102 atoms): 4,929 to 5,616 s each on 4 vCPUs (AMD EPYC).", "r²SCAN+rVV10 relaxation in VASP, 6 runs (98 to 102 atoms): 346 to 936 s each on 16 vCPUs (AMD EPYC).", "r²SCAN response to a field in VASP, 4 runs (98 to 102 atoms): 1,122 to 3,395 s each on 16 vCPUs (AMD EPYC, Intel Xeon).", "r²SCAN+rVV10 force constants in VASP, 3 runs (98 to 102 atoms): 453 to 677 s each on 16 vCPUs (AMD EPYC, Intel Xeon).", "r²SCAN+rVV10 elastic constants in VASP, 6 runs (98 to 102 atoms): 634 to 1,104 s each on 16 vCPUs (AMD EPYC, Intel Xeon).", "HSE06 levels in VASP, 4 runs (98 to 102 atoms): 80 to 117 s each on 16 vCPUs (AMD EPYC).", "r²SCAN optical spectrum in VASP, 4 runs (98 to 102 atoms): 339 to 485 s each on 16 vCPUs (AMD EPYC).", "a step, with no result: 6,990 s on 16 vCPUs (AMD EPYC)."]}